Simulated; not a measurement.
{"formula": "Sr2AlTaO6", "space_group": "Fm-3m", "property": "elastic stiffness", "method": {"name": "r²SCAN, from the stresses under strains of about 1% with the atoms relaxed, at 0 K", "program": "dft", "known_error": "In our tests of r²SCAN on semiconductors and insulators without moments, the bulk modulus was typically 6% from the measured one (167 crystals), and the shear modulus 4%, mostly too high (57)."}, "notes": ["The constants are the independent ones, in Voigt's notation.", "The first three moduli are a polycrystal's, as Hill's means of Reuss's and Voigt's bounds, and they give the sound speeds and the Debye temperature. The hydrostatic bulk modulus is a single crystal's, in the limit of zero pressure. The minimum conductivity is Cahill's estimate of what vibrations alone would carry in the same solid fully disordered, at high temperature, and isn't the crystal's.", "An elastically stable crystal can still have unstable vibrations.", "The values leave out spin–orbit coupling.", "The remaining notes are on the crystal's structure and ground state.", "In a wide-gap oxide of Ti, V, Nb, Ta, Mo or W, the gap in r²SCAN is typically 0 to 15% below the measured edge of absorption, by our tests.", "With spin–orbit coupling a gap in r²SCAN is usually too narrow, so it needn't be nearer the real one than the gap without."], "structure": {"cell": {"a": 7.787}, "sites": [["Sr", "8c", 0.25, 0.25, 0.25], ["Al", "4a", 0, 0, 0], ["Ta", "4b", 0.5, 0.5, 0.5], ["O", "24e", 0.2457, 0, 0]], "relaxed_in": "r²SCAN", "starting_structure": "a calculated one from the Materials Cloud three-dimensional crystals database, as copied in the data set Massive Atomic Diversity"}, "values": {"bulk_modulus_GPa": 188, "shear_modulus_GPa": 119, "young_modulus_GPa": 295, "poisson_ratio": 0.24, "elastically_stable": true, "elastic_constants_GPa": {"C11": 325, "C12": 120, "C44": 132}, "density_g_per_cm3": 6.74, "hydrostatic_bulk_modulus_GPa": 188, "bulk_modulus_bounds_GPa": [188, 188], "shear_modulus_bounds_GPa": [118, 120], "universal_anisotropy_index": 0.08, "bulk_over_shear_modulus": 1.58, "young_moduli_along_x_y_z_GPa": [259, 259, 259], "linear_compressibilities_along_x_y_z_per_TPa": [1.77, 1.77, 1.77], "longitudinal_sound_speed_km_per_s": 7.18, "transverse_sound_speed_km_per_s": 4.21, "mean_sound_speed_km_per_s": 4.66, "debye_temperature_K": 610, "minimum_lattice_thermal_conductivity_W_per_m_K": 1.7}, "ground_state": {"method": "r²SCAN", "program": "dft", "energy_above_hull_meV_per_atom": 0, "magnetic_order": "none"}, "run_times": {"this_property": ["r²SCAN relaxation in a fixed cell for the elastic constants, 2 runs (10 atoms, 6×6×6 k-mesh): 13 s (5 steps) and 15 s (6 steps) on 16 vCPUs."]}}